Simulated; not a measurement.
{"formula": "Ag3AuI8", "space_group": "C2/m", "property": "plasma frequency and Fermi velocity", "method": {"name": "r²SCAN+rVV10", "program": "The DFT code and BoltzTraP2 26.3.1", "known_error": "In our tests on 28 metals, its plasma frequencies missed the measured ones by 13% in the median and were mostly too high, most of all in the magnets Fe and FeSn, at 1.7 and 2.6 times the measured."}, "notes": ["BoltzTraP2 interpolated the bands from 390 irreducible k-points. The sums over the Fermi surface are at 300 K, without spin–orbit coupling. The plasma frequency is Drude's, unscreened. All electrons are taken to have one mean free path λ, which isn't calculated. Correlations that make electrons heavier are left out."], "caution": "The crystal's structure or ground state is in some doubt; see the notes after the results.", "values": {"plasma_frequency_eV": 2.67, "rms_fermi_velocity_1e5_m_per_s": 3.95, "resistivity_times_mean_free_path_1e-16_ohm_m2": 29.0, "lowest_plasma_frequency_eV": 0.22, "highest_plasma_frequency_eV": 3.78, "resistivity_times_mean_free_path_along_best_axis_1e-16_ohm_m2": 15.7, "resistivity_times_mean_free_path_along_worst_axis_1e-16_ohm_m2": null}, "structure": {"cell": {"a": 15.29, "b": 8.041, "c": 7.574, "beta": 118.48}, "sites": [["Ag", "2a", 0, 0, 0], ["Ag", "4f", 0.25, 0.25, 0.5], ["Au", "2b", 0, 0.5, 0], ["I", "4i", 0.2444, 0, 0.237], ["I", "4i", 0.2324, 0, 0.7391], ["I", "8j", -0.0029, 0.2676, 0.2483]], "relaxed_in": "r²SCAN+rVV10", "starting_structure": "a calculated one from the Alexandria database"}, "ground_state": {"method": "r²SCAN+rVV10", "program": "dft", "energy_above_hull_meV_per_atom": 20, "magnetic_order": "none"}, "notes_on_the_results": {"notes": ["The plasma frequency is 3.78 eV along c, 2.66 along b and 0.22 normal to the bc plane, with a root mean square of 2.67. On their own k-mesh, these sums have 0.60 states per eV and atom at the Fermi level.", "The resistivity times λ is 15.7 × 10⁻¹⁶ Ω m² along c, 25.3 along b and 2400 normal to the bc plane, with a harmonic mean of 29.0. A product of over 999 isn't given as a value, since it is only rough, and the k-mesh's noise can make it far too low.", "The remaining notes are on the crystal's structure and ground state.", "In our runs, under 1% of the halogen-rich crystals that began from a measured structure were metals without moments. So the real crystal may distort, split its valences or take moments, and have a gap, though HSE06 seldom opened one in such a metal's own structure."]}, "run_times": {"this_property": ["r²SCAN+rVV10 single point with band energies, 5 runs (12 atoms, 135 k-points): from 22 s (bands at 55 k-points) to 87 s (bands at 320 k-points) on 16 vCPUs (Intel Xeon), summing to 3.9 min.", "BoltzTraP2, band interpolation and Boltzmann transport, 3 runs (12 atoms, 4 bands): from 2 s (55 irreducible k-points) to 2 s (390 irreducible k-points) on 4 vCPUs (AMD EPYC), summing to 6 s.", "Together these used 63 vCPU-minutes."]}}